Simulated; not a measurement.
{"formula": "Sr2Pt4Zn5", "space_group": "Fmmm", "property": "orbital make-up of the electronic states", "method": {"name": "r²SCAN, with Löwdin's projections of the states", "program": "our DFT code", "known_error": "In our tests on 61 crystals, our DFT code and VASP agreed within 0.05 eV on a centre and 1 point on a share nine times in ten, but another choice of orbitals often changes a share by 10 to 60% of itself, and typically moves a centre by 0.1 eV, or by 0.3 for an early metal's d and 0.7 for a metal's p."}, "notes": ["Our DFT code projects the states on free atoms' orbitals, made orthogonal by Löwdin's method, and our own script averages over energy, so counts and shares are approximate.", "A shell's centre is the mean energy of the middle 80% of its filled states, over all its element's atoms, and its marks are the means around their 10% and 90% points. Its count includes its share of the bonds, so a formally empty shell has one too.", "In our tests against measurement (in arXiv:1505.05245 and arXiv:2007.11150), r²SCAN put the d states of Zn and Cd 1.6 to 3.2 eV too high.", "Energies are from the Fermi level, and states are counted down to −12 eV, or −17 for Zn 3d. A shell may have gaps between its marks, so its centre is a mean and needn't be a level. Weight in a distant band can pull a mark far out, and the centre too.", "Densities of states are of both spins, and are converged to about 5%, except beside narrow peaks and in dips. Those at the Fermi level are averaged over about 0.1 eV, so beside a steep edge they take in its tail.", "The empty d shell of Sr is projected on for the shares, and not for the counts.", "The d shell of Sr is wide enough to take in part of the neighbours' states, so its weight at the Fermi level can be too high.", "These states are calculated without spin–orbit coupling, which would split Pt 5d."], "caution": "Some of these results are doubtful; see the notes after them.", "structure": {"cell": {"a": 5.572, "b": 9.905, "c": 15.519}, "sites": [["Sr", "8i", 0, 0, 0.3501], ["Pt", "16m", 0, 0.1557, 0.1265], ["Zn", "4a", 0, 0, 0], ["Zn", "8e", 0.25, 0.25, 0], ["Zn", "8f", 0.25, 0.25, 0.25]], "relaxed_in": "r²SCAN", "starting_structure": "a calculated one from the Alexandria database"}, "values": {"filled_shells": {"Pt 5d": {"electrons_per_atom": 9.4, "centre_eV": -3.03, "lower_mark_eV": -4.9, "upper_mark_eV": -1.7}, "Zn 3d": {"electrons_per_atom": 10.0, "centre_eV": -7.37, "lower_mark_eV": -7.8, "upper_mark_eV": -6.8}}, "states_at_the_fermi_level_per_eV_per_atom": 0.22, "mean_states_per_eV_per_atom_in_ranges_from_the_fermi_level": {"−1.5 to 0 eV": 0.36, "−0.3 to 0 eV": 0.21, "0 to 0.3 eV": 0.36, "0 to 1.5 eV": 0.38}, "shares_at_the_fermi_level_percent": {"Sr 4d": 23, "Pt 5d": 17, "Zn 3d": 1, "the rest": 59}, "states_at_the_fermi_level_per_eV_per_atom_of_its_element": {"Sr 4d": 0.27, "Pt 5d": 0.1, "Zn 3d": 0.007}}, "ground_state": {"method": "r²SCAN", "program": "our DFT code", "energy_above_hull_meV_per_atom": 49, "magnetic_order": "none"}, "notes_on_the_results": {"notes": ["Within 1.5 eV of the Fermi level the density of states, per eV and atom and averaged over about 0.1 eV, is highest (0.89) at the lower end of that range. Within 1.5 eV of the Fermi level it is lowest (0.20) at −0.10 eV.", "The rest of the states lies in shells that aren't named, such as most elements' outer s, or in no orbital, as between the atoms. At the Fermi level it is so large that the named shells are a poor description. Most metals' empty p shells aren't projected on, so their neighbours' counts and shares take in part of that weight."]}, "run_times": {"this_property": ["Our DFT code, r²SCAN single point with density of states, 2 runs (11 atoms, 8×8×8 k-mesh, 14×14×14 k-mesh for the density of states): 48 to 52 s each on 16 vCPUs (AMD EPYC).", "Of these, the runs added for the analysis of the shells (methods run: r²SCAN) used 14 vCPU-minutes.", "Of these, the runs added for the analysis of the Fermi level (methods run: r²SCAN) used 13 vCPU-minutes.", "A calculation may also rest on runs that weren't added for it."]}}